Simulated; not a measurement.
{"formula": "KGeVSe3", "space_group": "P2_1/m", "property": "magnetic ground state among collinear orders", "method": {"name": "r²SCAN+rVV10", "program": "dft", "known_error": "On insulators without a U in our tests, it told rightly whether a magnet has a net moment or is an antiferromagnet in 124 of 135, missed measured ordered moments by 0.4 μB on average, and gave an order to 9 of 22 that really have none. Its competing phases and elements may have used any of our builds. Put on one zero, their energies agreed within 0.13 meV per atom in nine of ten, but about one magnetic run in fifty ended in another state."}, "notes": ["The moments are spins alone, and a site's is that within a sphere whose radius is about 0.4 of its atom's shortest bond.", "A label such as Se1 counts that element's sites, in the structure's order."], "caution": "Some of these results are doubtful; see the notes after them.", "values": {"magnetic_order": "ferromagnetic", "kind_of_order_is_decided_in_this_method": false, "net_moment_μB_per_formula_unit": 2.0, "magnetisation_T": 0.16, "site_moments_μB": {"V": 1.86, "Se1": -0.04, "Se2": -0.12, "Se3": -0.03}, "list_of_orders": [{"order": "parallel spins", "energy_meV_per_magnetic_atom": 0}, {"order": "spins opposed in none of the V–V pairs at 3.25 Å, none at 8.07 Å and all at 8.19 Å", "energy_meV_per_magnetic_atom": 0.6}, {"order": "spins opposed in none of the V–V pairs at 3.25 Å, all at 8.07 Å and none at 8.19 Å", "energy_meV_per_magnetic_atom": 4.1}, {"order": "spins opposed in none of the V–V pairs at 3.25 Å, all at 8.07 Å and all at 8.19 Å", "energy_meV_per_magnetic_atom": 4.3}, {"order": "spins opposed in all of the V–V pairs at 3.25 Å, all at 8.07 Å and none at 8.19 Å", "energy_meV_per_magnetic_atom": 192}]}, "structure": {"cell": {"a": 8.244, "b": 3.79, "c": 10.41, "beta": 112.98}, "sites": [["K", "2e", 0.2089, 0.25, 0.2675], ["Ge", "2e", 0.1323, 0.25, 0.557], ["V", "2e", 0.6081, 0.25, 0.1331], ["Se", "2e", 0.1493, 0.25, 0.7939], ["Se", "2e", 0.6144, 0.25, 0.9008], ["Se", "2e", 0.6451, 0.25, 0.4042]], "relaxed_in": "r²SCAN+rVV10", "starting_structure": "a calculated one from the Open Quantum Materials Database"}, "ground_state": {"method": "r²SCAN+rVV10", "program": "dft", "energy_above_hull_meV_per_atom": 31}, "notes_on_the_results": {"notes": ["By their coarse meshes of k-points, the list's energies can be several meV off.", "The magnetic order is undecided, since the lowest states are too close to rank with confidence. One of them has opposed spins and no net moment, and the values are for another.", "This is the lowest state found from 13 collinear starts. The list's distances and energies, per V, are from rougher runs with fewer k-points, on the structure relaxed from parallel spins. With the full k-points, and relaxed only where that promised a gain, the best other state lies 0.6 meV per V higher. The list leaves out further states, from +65 up.", "Calculated moments can open a gap as narrow as this crystal's in one that is really a metal, as r²SCAN's do in TaSe₂, though a real gap may also be wider."]}}